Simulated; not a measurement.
{"formula": "Ni6AuZn2", "space_group": "C2/m", "property": "orbital make-up of the electronic states", "method": {"name": "r²SCAN, with Löwdin's projections of the states", "program": "our DFT code", "known_error": "In our tests on 61 crystals, our DFT code and VASP agreed within 0.05 eV on a centre and 1 point on a share nine times in ten, but another choice of orbitals often changes a share by 10 to 60% of itself, and typically moves a centre by 0.1 eV, or by 0.3 for an early metal's d and 0.7 for a metal's p."}, "notes": ["Our DFT code projects the states on free atoms' orbitals, made orthogonal by Löwdin's method, and our own script averages over energy, so counts and shares are approximate.", "A shell's centre is the mean energy of the middle 80% of its filled states, over all its element's atoms, and its marks are the means around their 10% and 90% points. Its count includes its share of the bonds, so a formally empty shell has one too.", "In our tests against measurement (in arXiv:1505.05245 and arXiv:2007.11150), r²SCAN put the d states of Zn and Cd 1.6 to 3.2 eV too high.", "Energies are from the Fermi level, and states are counted down to −12 eV, or −17 for Zn 3d. A shell may have gaps between its marks, so its centre is a mean and needn't be a level. Weight in a distant band can pull a mark far out, and the centre too.", "Densities of states are of both spins, and are converged to about 5%, except beside narrow peaks and in dips. Those at the Fermi level are averaged over about 0.1 eV, so beside a steep edge they take in its tail.", "The rest of the states lies in shells that aren't named, such as most elements' outer s, or in no orbital, as between the atoms. Most metals' empty p shells aren't projected on, so their neighbours' counts and shares take in part of that weight.", "These states are calculated without spin–orbit coupling, which would split Au 5d.", "The remaining notes are on the crystal's structure and ground state.", "r²SCAN can give a metal moments that are too large, or that the real one lacks, and can choose the wrong order."], "caution": "The crystal's structure or ground state is in some doubt; see the notes after the results.", "values": {"filled_shells": {"Ni 3d": {"electrons_per_atom": 8.9, "centre_eV": -1.85, "lower_mark_eV": -3.7, "upper_mark_eV": -0.6}, "Au 5d": {"electrons_per_atom": 9.7, "centre_eV": -5.33, "lower_mark_eV": -7.0, "upper_mark_eV": -2.7}, "Zn 3d": {"electrons_per_atom": 10.0, "centre_eV": -7.42, "lower_mark_eV": -7.7, "upper_mark_eV": -6.5}}, "states_at_the_fermi_level_per_eV_per_atom": 0.93, "mean_states_per_eV_per_atom_in_ranges_from_the_fermi_level": {"−1.5 to 0 eV": 1.84, "−0.3 to 0 eV": 0.84, "0 to 0.3 eV": 0.86, "0 to 1.5 eV": 0.47}, "shares_at_the_fermi_level_percent": {"Ni 3d": 85, "Au 5d": 3, "the rest": 12}, "states_at_the_fermi_level_per_eV_per_atom_of_its_element": {"Ni 3d": 1.18, "Au 5d": 0.23, "Zn 3d": 0.013}}, "structure": {"cell": {"a": 7.988, "b": 3.627, "c": 7.69, "beta": 107.66}, "sites": [["Ni", "4i", 0.0057, 0, 0.3466], ["Ni", "4i", 0.3389, 0, 0.1283], ["Ni", "4i", 0.3396, 0, 0.4493], ["Au", "2a", 0, 0, 0], ["Zn", "4i", 0.3219, 0, 0.765]], "relaxed_in": "r²SCAN", "starting_structure": "a calculated one from the Alexandria database"}, "ground_state": {"method": "r²SCAN", "program": "our DFT code", "energy_above_hull_meV_per_atom": 57, "magnetic_order": "ferromagnetic", "kind_of_order_is_decided_in_this_method": false}, "notes_on_the_results": {"notes": ["Within 1.5 eV of the Fermi level the density of states, per eV and atom and averaged over about 0.1 eV, is highest (2.71) at −0.90 eV. It stays above half of that from −2.78 to −0.58 eV, which reaches beyond those 1.5 eV. Within 1.5 eV of the Fermi level it is lowest (0.30) at the upper end of that range.", "The remaining notes are on the crystal's structure and ground state.", "The magnetic order is undecided, since the lowest states are too close to rank with confidence."]}, "run_times": {"this_property": ["Our DFT code, r²SCAN single point with density of states (9 atoms, 605 k-points, 3,600-point k-mesh for the density of states, spin-polarised): 3.6 min on 16 vCPUs (Intel Xeon)."]}}